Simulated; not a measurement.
{"formula": "Rb2MnVS4", "space_group": "Fddd", "property": "a calculation that gave no result", "of": {"calculation": "a fit to the energies of spin orders", "settings": {"transition": "Néel"}}, "method": {"name": "a fit to the energies of spin orders, for the crystal as relaxed in r²SCAN+rVV10", "program": "The DFT code for the ground state"}, "notes": ["The remaining notes are on the crystal's structure and ground state.", "Without a U, the gap in r²SCAN+rVV10 of a compound with moments on an open d shell can be several times too narrow.", "r²SCAN+rVV10 can choose the wrong magnetic order, or give one to a crystal that really has none."], "structure": {"origin_choice": 2, "cell": {"a": 5.539, "b": 13.302, "c": 23.61}, "sites": [["Rb", "16g", 0.125, 0.125, 0.3011], ["Mn", "8a", 0.125, 0.125, 0.125], ["V", "8b", 0.125, 0.125, 0.625], ["S", "32h", 0.1052, 0.2773, 0.822]], "relaxed_in": "r²SCAN+rVV10", "starting_structure": "a calculated one from the Alexandria database"}, "ground_state": {"method": "r²SCAN+rVV10", "program": "dft", "energy_above_hull_meV_per_atom": 45, "magnetic_order": "antiferromagnetic"}, "notes_on_the_results": {"notes": ["The calculation in r²SCAN+rVV10 gave no ordering temperature. The couplings were to be fitted to the energies of collinear orders. 13 runs were made, in cells of up to 32 atoms, of which 10 are left out, for moments that changed their sizes or directions. The k-meshes have 24 to 48 points. That leaves too few to fix the couplings, so there are no values. Spins that turn over or change size with their order don't follow a Heisenberg model."]}, "run_times": {"this_calculation": ["r²SCAN+rVV10 single point, 13 runs (spin-polarised): from 7 s (16 atoms, 48 k-points) to 2.6 min (32 atoms, 24 k-points) on 16 vCPUs, summing to 8.1 min."]}}